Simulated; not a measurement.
{"series": "Single impacts of Ar on fluorinated monoclinic HfO₂(-111), with 18.3 F per nm², at 55° from the normal, aimed at point 1 of an evenly scattered sequence", "what_changes": "the impact's energy", "about": "These values are gathered from the members' own records, and the series may have further members that aren't given here. A pair of members is compared in the methods that have both. The methods disagree on it if two put it in opposite orders, each by more than any stated margin, and it's otherwise too close to tell if one is within that margin. Signs are counted likewise. A percentage is null where the mean size is within the margin. Agreement between methods doesn't show that they're right.", "quantities": [{"quantity": "the share of its energy that the projectile takes away, in %", "methods_and_checks": ["Each value is from one trajectory of a neutral atom into a slab at rest, by Born–Oppenheimer dynamics in VASP in the functional that is named. It hasn't been checked against measurements. The periodic cells are small, which can change what leaves and the damage. Such cells were tested against much larger ones with Ar, on a learned potential. Where either cell lost an atom off its top, both lost as many in about 70%. The counts of broken bonds differed by 28% of their mean. Bonds are judged by distance."], "members": [{"member": "25 eV", "note": "In r²SCAN: The Ar is reflected, and keeps 6.07 eV (24.3% of its energy). Nothing else leaves within 196 fs. Once relaxed, atoms of the slab that have moved by over 1 Å: none. The furthest move is 0.69 Å. Bonds between its remaining atoms that are broken: 1 Hf–F. New ones: none. That is only a rearrangement, within 0.2 eV of the untouched slab's energy.", "r²SCAN": 24.3}, {"member": "50 eV", "note": "In r²SCAN: The Ar is reflected, and keeps 1.92 eV (3.8% of its energy). Knocked off the top: F. Once relaxed, atoms of the slab that have moved by over 1 Å: 1 O and 1 F (the deepest began 1.7 Å beneath the host's top). The furthest move is 2.24 Å. Bonds between its remaining atoms that are broken: 1 Hf–O and 1 Hf–F. New ones: 1 Hf–F (2.22 Å).", "r²SCAN": 3.8}]}, {"quantity": "the projectile's greatest depth beneath the host's highest atom, in Å", "methods_and_checks": ["Each value is from one trajectory of a neutral atom into a slab at rest, by Born–Oppenheimer dynamics in VASP in the functional that is named. It hasn't been checked against measurements."], "members": [{"member": "25 eV", "r²SCAN": -1.22}, {"member": "50 eV", "r²SCAN": -0.79}]}, {"quantity": "the greatest kinetic energy of any of the slab's atoms, in eV", "methods_and_checks": ["Each value is from one trajectory of a neutral atom into a slab at rest, by Born–Oppenheimer dynamics in VASP in the functional that is named. It hasn't been checked against measurements."], "members": [{"member": "25 eV", "r²SCAN": 9.17}, {"member": "50 eV", "r²SCAN": 24.09}]}, {"quantity": "the potential energy at the step with the greatest force on the projectile, in eV", "methods_and_checks": ["Single points in VASP on structures from one r²SCAN trajectory for each member, counted from the slab at rest and the projectile far away. All the methods share those structures, and what an impact leaves is partly chance, so their agreement doesn't make a jump between members a trend. No such energy has been checked against a measurement."], "members": [{"member": "25 eV", "r²SCAN": 9.37, "r²SCAN+rVV10": 9.13, "PBEsol": 8.83, "RPBE": 10.44}, {"member": "50 eV", "r²SCAN": 18.01, "r²SCAN+rVV10": 17.76, "PBEsol": 17.12, "RPBE": 19.13}], "agreement": {"margin": 0.2, "all methods": {"on_each_member's_sign": {"agree": 2, "disagree": 0}, "on_each_pair's_order": {"agree": 1, "disagree": 0}}, "r²SCAN+rVV10 against r²SCAN": {"on_each_member's_sign": {"agree": 2, "disagree": 0}, "on_each_pair's_order": {"agree": 1, "disagree": 0}, "mean_difference": -0.245, "mean_absolute_difference_as_percent_of_the_mean_size": 1.8, "mean_absolute_difference_in_changes_between_members_as_percent_of_their_mean_size": 0.1}, "PBEsol against r²SCAN": {"on_each_member's_sign": {"agree": 2, "disagree": 0}, "on_each_pair's_order": {"agree": 1, "disagree": 0}, "mean_difference": -0.715, "mean_absolute_difference_as_percent_of_the_mean_size": 5.2, "mean_absolute_difference_in_changes_between_members_as_percent_of_their_mean_size": 4.1}, "RPBE against r²SCAN": {"on_each_member's_sign": {"agree": 2, "disagree": 0}, "on_each_pair's_order": {"agree": 1, "disagree": 0}, "mean_difference": 1.09, "mean_absolute_difference_as_percent_of_the_mean_size": 8.0, "mean_absolute_difference_in_changes_between_members_as_percent_of_their_mean_size": 0.6}}}, {"quantity": "the lasting energy of the relaxed slab and of all that left it, in eV", "methods_and_checks": ["Single points in VASP on structures from one r²SCAN trajectory for each member, counted from the slab at rest and the projectile far away. All the methods share those structures, and what an impact leaves is partly chance, so their agreement doesn't make a jump between members a trend. No such energy has been checked against a measurement. The periodic cells are small, which can change what leaves and the damage. Such cells were tested against much larger ones with Ar, on a learned potential. Where either cell lost an atom off its top, both lost as many in about 70%. The counts of broken bonds differed by 28% of their mean. Bonds are judged by distance."], "members": [{"member": "25 eV", "r²SCAN": -0.02, "r²SCAN+rVV10": 0.02, "PBEsol": 0.0, "RPBE": -0.19}, {"member": "50 eV", "r²SCAN": 7.63, "r²SCAN+rVV10": 7.81, "PBEsol": 7.76, "RPBE": 6.67}], "agreement": {"margin": 0.3, "all methods": {"on_each_member's_sign": {"agree": 1, "disagree": 0, "too_close_to_tell": 1}, "on_each_pair's_order": {"agree": 1, "disagree": 0}}, "r²SCAN+rVV10 against r²SCAN": {"on_each_member's_sign": {"agree": 1, "disagree": 0, "too_close_to_tell": 1}, "on_each_pair's_order": {"agree": 1, "disagree": 0}, "mean_difference": 0.11, "mean_absolute_difference_as_percent_of_the_mean_size": 2.9, "mean_absolute_difference_in_changes_between_members_as_percent_of_their_mean_size": 1.8}, "PBEsol against r²SCAN": {"on_each_member's_sign": {"agree": 1, "disagree": 0, "too_close_to_tell": 1}, "on_each_pair's_order": {"agree": 1, "disagree": 0}, "mean_difference": 0.075, "mean_absolute_difference_as_percent_of_the_mean_size": 2.0, "mean_absolute_difference_in_changes_between_members_as_percent_of_their_mean_size": 1.4}, "RPBE against r²SCAN": {"on_each_member's_sign": {"agree": 1, "disagree": 0, "too_close_to_tell": 1}, "on_each_pair's_order": {"agree": 1, "disagree": 0}, "mean_difference": -0.565, "mean_absolute_difference_as_percent_of_the_mean_size": 14.8, "mean_absolute_difference_in_changes_between_members_as_percent_of_their_mean_size": 10.3}}}]}